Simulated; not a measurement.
{"formula": "TmWO4Br", "space_group": "P-1", "property": "band gap", "method": {"name": "HSE06, without phonons or spin–orbit coupling, but for the values that name the coupling", "program": "our DFT code", "known_error": "In our tests on 25 oxides of early transition metals to which it gave 2 to 4 eV, HSE06 missed the measured gap, mostly an edge of absorption, by 0.4 eV on average, and was usually too wide."}, "notes": ["Real 4f levels can lie within the gap, and absorb light below it.", "Coordinates of k are in the reciprocal axes of the conventional cell.", "The remaining notes are on the crystal's structure and ground state.", "Tm is calculated as trivalent, with its 4f electrons held in the core, so their moment and levels are left out. Its PAW file is pslibrary's, regenerated with an added f projector that was set by agreement with VASP.", "Tm's empty 4f level may really lie below the conduction band, and narrow the gap.", "The ground state's values with spin–orbit coupling are our DFT code's without it, plus the changes that VASP finds in r²SCAN, since our DFT code can't add it with our PAW files that hold 4f electrons in the core."], "structure": {"cell": {"a": 6.906, "b": 7.16, "c": 10.757, "alpha": 102.12, "beta": 108.46, "gamma": 95.4}, "sites": [["Tm", "2i", 0.1238, 0.3341, 0.2353], ["Tm", "2i", 0.1701, 0.0971, 0.7315], ["W", "2i", 0.2233, 0.817, 0.1331], ["W", "2i", 0.2675, 0.5831, 0.6254], ["O", "2i", 0.09, 0.0092, 0.1869], ["O", "2i", 0.1535, 0.6241, 0.1986], ["O", "2i", 0.1487, 0.7373, 0.9557], ["O", "2i", 0.1579, 0.7776, 0.7049], ["O", "2i", 0.1599, 0.4992, 0.4456], ["O", "2i", 0.23, 0.3882, 0.697], ["O", "2i", 0.464, 0.3479, 0.333], ["O", "2i", 0.506, 0.1064, 0.7967], ["Br", "2i", 0.2348, 0.9844, 0.4788], ["Br", "2i", 0.313, 0.2759, 0.016]], "relaxed_in": "r²SCAN", "starting_structure": "a calculated one from the Materials Project"}, "values": {"band_gap_eV": 3.67, "gap_type": "indirect", "valence_top_at": "zone-boundary point k = (0, 0.5, −0.5)", "conduction_bottom_at": "zone-boundary point k = (0.5, 0, −0.5)", "least_direct_gap_eV": 3.93, "least_direct_gap_at": "zone-boundary point k = (0, 0.5, −0.5)", "band_gap_with_spin_orbit_eV": 3.6, "least_direct_gap_with_spin_orbit_eV": 3.85}, "ground_state": {"method": "r²SCAN", "program": "our DFT code", "energy_above_hull_meV_per_atom": 0, "band_gap_eV": 2.91, "band_gap_with_spin_orbit_eV": 2.84, "magnetic_order_without_4f_moments": "none"}, "notes_on_the_results": {"notes": ["The gap with spin–orbit coupling is HSE06's, less the 0.07 eV that the coupling takes from the gap in VASP's r²SCAN on this structure. That is only an estimate. The least direct gap with it is estimated in the same way. The coupling can't be added in our DFT code, since our PAW files with 4f electrons in the core are only scalar-relativistic."]}, "run_times": {"this_property": ["Our DFT code, HSE06 single point with band energies (28 atoms, 24 k-points, bands at 4 k-points): 4.6 min on 32 vCPUs (AMD EPYC)."]}}